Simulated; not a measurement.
{"formula": "Sc3AuC", "space_group": "Pm-3m", "property": "Mössbauer parameters", "of": {"nucleus": "197Au"}, "method": {"name": "r²SCAN", "program": "dft", "known_error": "In our tests on ten salts, and no alloy, its splittings missed the measured ones by 0.4 mm/s on average, and by as much where they were small."}, "notes": ["The parameters are for atoms at rest. They are calculated with harder PAW data than usual. Velocities are for the γ ray of 77.3 keV.", "The hyperfine field rests on the calculated magnetic order, leaves out its orbital and dipolar parts, which can be as large, and isn't given as a value. It has hardly been tested at this nucleus, and may be several times off.", "The line was fitted to shifts from −1.47 to +2.45 mm/s, so one outside that range may be further off.", "The values leave out spin–orbit coupling."], "caution": "The crystal's structure or ground state is in some doubt; see the notes after the results.", "values": {"sites": {"Au": {"isomer_shift_mm_per_s": null, "quadrupole_splitting_mm_per_s": 0, "contact_hyperfine_field_T": null}}}, "structure": {"cell": {"a": 4.472}, "sites": [["Sc", "3c", 0, 0.5, 0.5], ["Au", "1a", 0, 0, 0], ["C", "1b", 0.5, 0.5, 0.5]], "relaxed_in": "r²SCAN", "starting_structure": "a calculated one from the Open Quantum Materials Database"}, "ground_state": {"method": "r²SCAN", "program": "dft", "energy_above_hull_meV_per_atom": 39, "magnetic_order": "ferromagnetic"}, "notes_on_the_results": {"notes": ["At Au the isomer shift comes out as +4.69 mm/s.", "At Au the calculation gives a contact hyperfine field of −61.0 T, counted as positive along the crystal's net spin moment.", "By Löwdin's projections, Au's d orbitals hold 9.59 electrons. These counts move charge from anions to cations, so they compare only between sites with like neighbours, and to about 0.03 electron.", "The isomer shift is against a source in Pt, from the density at the nucleus by a straight line that is fitted to the measured shifts of 12 sites. It misses those by nearly a fifth of their range, so the shift isn't given as a value.", "The remaining notes are on the crystal's structure and ground state.", "The crystal lies 39 meV per atom above another structure of this formula, one from OQMD in space group Pnma.", "DFT often gives a metal weak moments that the real one lacks, so this one's may not be real."]}, "run_times": {"this_property": ["r²SCAN single point with electric field gradients, 2 runs (5 atoms, spin-polarised, 800 eV cutoff): 76 s (2,000 k-points) and 2.1 min (4,394 k-points) on 4 vCPUs (Intel Xeon).", "r²SCAN single point (5 atoms, 11×11×11 k-mesh, spin-polarised): 20 s on 4 vCPUs (AMD EPYC).", "Together these used 15 vCPU-minutes."]}}